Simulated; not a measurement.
{"material": "Ge/Si₀.₅₆₂₅Ge₀.₄₃₇₅ on Ge(110)", "family": "junctions of silicon, germanium and tin", "design": {"substrate": "Ge", "face": "110", "first": "Ge", "second": "Si0.5625Ge0.4375"}, "junction": "Ge/Si₀.₅₆₂₅Ge₀.₄₃₇₅ on Ge(110)", "substrate": "Ge", "face": "110", "method": "VASP. Each layer is strained to the substrate's lattice and relaxed in r²SCAN+rVV10. Its band edges are HSE06's, plus the shift that spin–orbit coupling gives the valence edge in r²SCAN. A superlattice of the two, relaxed in r²SCAN, lines them up. An alloy's conduction edge is the centre of its lowest unfolded valley. Its valence edge comes from the centre of its cell's three top levels, split again by the standard three-band formula, with its parents' calculated splitting under this strain and the cell's own strength of spin–orbit coupling.", "check_against_measurements": {"summary": "Against 19 measured junctions on (001), the barrier for holes missed by 0.10 eV on average, which passed narrowly. Most were measured by only one laboratory each, 17 have pure silicon as one side, and only three differ in tin, by up to 10%. The four barriers for electrons all join silicon to alloys with at most 35% germanium, so those in germanium-rich or tin alloys are unchecked, as are junctions of germanium with its tin alloys, the (110) face and the gaps.", "properties": {"barrier for holes": {"bar": "met", "least_change_taken_as_resolved": "0.2 eV"}, "barrier for electrons": {"bar": "missed, with only four measured junctions against the six needed, though those were 0.05 eV off on average", "least_change_taken_as_resolved": "0.2 eV"}}}, "limits": "The atoms are at rest and the interfaces abrupt. Each layer is taken as coherent and uniform, whether or not it could be grown so. This method's gaps are mostly too small, by up to about 0.3 eV in cubic III–V compounds, 0.5 in cubic II–VI ones and 0.9 in ZnO, so it can close a narrow gap that is really open. Against the centre of the top levels in cells of 256 atoms, in r²SCAN without spin–orbit coupling, an alloy's valence edge was mostly within 0.04 eV, but up to 0.12 too low in alloys of very unlike anions, whose highest, partly localised level lay up to 0.18 above it. The small cell also mixes the valleys, so the conduction edge can lie 0.3 eV above the cell's lowest level, and is then uncertain by about 0.1.", "definition": "A barrier is the step in energy that a carrier meets in passing from the first layer into the second, as the mean of the superlattice's two interfaces. For electrons it is the second layer's conduction edge less the first's, and for holes the first layer's valence edge less the second's.", "barriers_eV": {"HSE06": {"electrons": -0.186, "holes": 0.265}, "HSE06 with spin–orbit coupling": {"electrons": -0.186, "holes": 0.345}}, "alignment_as_calculated": "of type II, with electrons in the second layer and holes in the first, whose edges lie 0.53 eV apart, though its smaller barrier is near enough to zero for the method's error to change the type", "first_layer": {"material": "Ge", "cell": "four atoms", "unstrained_a_by_Vegards_law_A": 5.65, "mean_strain_in_plane_percent": 0.0, "strain_along_growth_axis_percent": -0.0, "mean_tensile_stress_in_plane_GPa": -0.1, "mean_bond_lengths_A": {"Ge–Ge": 2.447}, "band_gap_eV": {"HSE06": 0.812, "HSE06 with spin–orbit coupling": 0.716}, "HSE06_valleys_above_conduction_edge_eV": {"L": [-0.0, -0.0, 0.0, 0.0], "Γ": [0.09], "Δ": [0.24, 0.24, 0.24], "X": [0.44, 0.44, 0.44]}, "r2SCAN_splitting_of_top_two_valence_bands_eV": 0.0, "structure_before_relaxing": {"cell_A": [[3.995, 0.0, 0.0], [0.0, 5.65, 0.0], [0.0, 0.0, 3.995]], "symbols": ["Ge", "Ge", "Ge", "Ge"], "positions_A": [[0.0, 0.0, 0.999], [0.0, 1.412, 2.996], [1.998, 2.825, 2.996], [1.998, 4.238, 0.999]]}, "structure_after_relaxing": {"cell_A": [[3.995, 0.0, 0.0], [0.0, 5.65, 0.0], [0.0, 0.0, 3.995]], "symbols": ["Ge", "Ge", "Ge", "Ge"], "positions_A": [[0.0, 0.0, 0.999], [0.0, 1.412, 2.996], [1.998, 2.825, 2.996], [1.998, 4.238, 0.999]]}}, "second_layer": {"material": "Si0.5625Ge0.4375", "cell": "one special quasirandom structure of 32 atoms", "unstrained_a_by_Vegards_law_A": 5.527, "mean_strain_in_plane_percent": 2.23, "strain_along_growth_axis_percent": -1.11, "mean_tensile_stress_in_plane_GPa": 4.5, "mean_bond_lengths_A": {"Ge–Ge": 2.465, "Si–Ge": 2.427, "Si–Si": 2.384}, "band_gap_eV": {"HSE06": 0.891, "HSE06 with spin–orbit coupling": 0.875}, "HSE06_valleys_above_conduction_edge_eV": {"Δ": [0.0, 0.0, 0.05], "X": [0.13, 0.14, 0.05], "L": [0.18, 0.17, 0.52, 0.5], "Γ": [1.13]}, "splitting_of_top_two_valence_bands_from_its_parents_under_this_strain_eV": 0.234, "small_cells_own_highest_level_above_the_valence_edge_eV": 0.029, "structure_before_relaxing": {"cell_A": [[7.99, 0.0, 0.0], [0.0, 11.3, 0.0], [0.0, 0.0, 7.714]], "symbols": ["Si", "Si", "Ge", "Si", "Si", "Si", "Si", "Si", "Si", "Si", "Ge", "Si", "Si", "Ge", "Si", "Ge", "Ge", "Si", "Si", "Si", "Ge", "Ge", "Si", "Ge", "Ge", "Ge", "Si", "Ge", "Ge", "Ge", "Si", "Ge"], "positions_A": [[0.0, 0.0, 0.964], [0.0, 1.412, 2.893], [1.998, 2.825, 2.893], [1.998, 4.238, 0.964], [0.0, 0.0, 4.821], [0.0, 1.412, 6.75], [1.998, 2.825, 6.75], [1.998, 4.238, 4.821], [0.0, 5.65, 0.964], [0.0, 7.062, 2.893], [1.998, 8.475, 2.893], [1.998, 9.888, 0.964], [0.0, 5.65, 4.821], [0.0, 7.062, 6.75], [1.998, 8.475, 6.75], [1.998, 9.888, 4.821], [3.995, 0.0, 0.964], [3.995, 1.412, 2.893], [5.993, 2.825, 2.893], [5.993, 4.238, 0.964], [3.995, 0.0, 4.821], [3.995, 1.412, 6.75], [5.993, 2.825, 6.75], [5.993, 4.238, 4.821], [3.995, 5.65, 0.964], [3.995, 7.062, 2.893], [5.993, 8.475, 2.893], [5.993, 9.888, 0.964], [3.995, 5.65, 4.821], [3.995, 7.062, 6.75], [5.993, 8.475, 6.75], [5.993, 9.888, 4.821]]}, "structure_after_relaxing": {"cell_A": [[7.99, 0.0, 0.0], [0.0, 11.3, 0.0], [0.0, 0.0, 7.73]], "symbols": ["Si", "Si", "Ge", "Si", "Si", "Si", "Si", "Si", "Si", "Si", "Ge", "Si", "Si", "Ge", "Si", "Ge", "Ge", "Si", "Si", "Si", "Ge", "Ge", "Si", "Ge", "Ge", "Ge", "Si", "Ge", "Ge", "Ge", "Si", "Ge"], "positions_A": [[0.021, 0.015, 0.959], [-0.019, 1.4, 2.891], [1.983, 2.811, 2.898], [1.96, 4.242, 0.951], [-0.007, 0.042, 4.837], [0.002, 1.43, 6.771], [1.951, 2.846, 6.764], [1.958, 4.244, 4.847], [-0.006, 5.611, 0.988], [-0.018, 7.027, 2.892], [1.953, 8.462, 2.869], [1.958, 9.915, 0.95], [0.021, 5.639, 4.811], [0.003, 7.058, 6.772], [1.98, 8.496, 6.793], [1.961, 9.92, 4.849], [3.971, -0.012, 0.988], [4.014, 1.452, 2.889], [6.008, 2.786, 2.869], [6.032, 4.213, 0.968], [4.006, 0.019, 4.81], [3.992, 1.487, 6.773], [6.037, 2.815, 6.792], [6.03, 4.216, 4.828], [4.003, 5.583, 0.957], [4.016, 7.081, 2.889], [6.038, 8.437, 2.898], [6.032, 9.886, 0.969], [3.97, 5.615, 4.84], [3.99, 7.115, 6.773], [6.008, 8.464, 6.764], [6.034, 9.887, 4.828]]}}, "superlattice_before_relaxing": {"cell_A": [[7.99, 0.0, 0.0], [0.0, 11.3, 0.0], [0.0, 0.0, 31.44]], "symbols": ["Ge", "Ge", "Ge", "Ge", "Ge", "Ge", "Ge", "Ge", "Ge", "Ge", "Ge", "Ge", "Ge", "Ge", "Ge", "Ge", "Ge", "Ge", "Ge", "Ge", "Ge", "Ge", "Ge", "Ge", "Ge", "Ge", "Ge", "Ge", "Ge", "Ge", "Ge", "Ge", "Ge", "Ge", "Ge", "Ge", "Ge", "Ge", "Ge", "Ge", "Ge", "Ge", "Ge", "Ge", "Ge", "Ge", "Ge", "Ge", "Ge", "Ge", "Ge", "Ge", "Ge", "Ge", "Ge", "Ge", "Ge", "Ge", "Ge", "Ge", "Ge", "Ge", "Ge", "Ge", "Si", "Si", "Ge", "Si", "Si", "Si", "Si", "Si", "Si", "Si", "Ge", "Si", "Si", "Ge", "Si", "Ge", "Ge", "Si", "Si", "Si", "Ge", "Ge", "Si", "Ge", "Ge", "Ge", "Si", "Ge", "Ge", "Ge", "Si", "Ge", "Si", "Si", "Ge", "Si", "Si", "Si", "Si", "Si", "Si", "Si", "Ge", "Si", "Si", "Ge", "Si", "Ge", "Ge", "Si", "Si", "Si", "Ge", "Ge", "Si", "Ge", "Ge", "Ge", "Si", "Ge", "Ge", "Ge", "Si", "Ge"], "positions_A": [[7.99, 0.0, 0.999], [7.99, 1.412, 2.996], [1.998, 2.825, 2.996], [1.998, 4.238, 0.999], [7.99, 0.0, 4.994], [7.99, 1.412, 6.992], [1.998, 2.825, 6.992], [1.998, 4.238, 4.994], [7.99, 0.0, 8.989], [7.99, 1.412, 10.987], [1.998, 2.825, 10.987], [1.998, 4.238, 8.989], [7.99, 0.0, 12.984], [7.99, 1.412, 14.982], [1.998, 2.825, 14.982], [1.998, 4.238, 12.984], [7.99, 5.65, 0.999], [7.99, 7.062, 2.996], [1.998, 8.475, 2.996], [1.998, 9.888, 0.999], [7.99, 5.65, 4.994], [7.99, 7.062, 6.992], [1.998, 8.475, 6.992], [1.998, 9.888, 4.994], [7.99, 5.65, 8.989], [7.99, 7.062, 10.987], [1.998, 8.475, 10.987], [1.998, 9.888, 8.989], [7.99, 5.65, 12.984], [7.99, 7.062, 14.982], [1.998, 8.475, 14.982], [1.998, 9.888, 12.984], [3.995, 0.0, 0.999], [3.995, 1.412, 2.996], [5.993, 2.825, 2.996], [5.993, 4.238, 0.999], [3.995, 0.0, 4.994], [3.995, 1.412, 6.992], [5.993, 2.825, 6.992], [5.993, 4.238, 4.994], [3.995, 0.0, 8.989], [3.995, 1.412, 10.987], [5.993, 2.825, 10.987], [5.993, 4.238, 8.989], [3.995, 0.0, 12.984], [3.995, 1.412, 14.982], [5.993, 2.825, 14.982], [5.993, 4.238, 12.984], [3.995, 5.65, 0.999], [3.995, 7.062, 2.996], [5.993, 8.475, 2.996], [5.993, 9.888, 0.999], [3.995, 5.65, 4.994], [3.995, 7.062, 6.992], [5.993, 8.475, 6.992], [5.993, 9.888, 4.994], [3.995, 5.65, 8.989], [3.995, 7.062, 10.987], [5.993, 8.475, 10.987], [5.993, 9.888, 8.989], [3.995, 5.65, 12.984], [3.995, 7.062, 14.982], [5.993, 8.475, 14.982], [5.993, 9.888, 12.984], [0.021, 0.015, 16.939], [7.972, 1.4, 18.871], [1.983, 2.811, 18.879], [1.96, 4.242, 16.931], [7.984, 0.042, 20.818], [0.002, 1.43, 22.751], [1.951, 2.846, 22.745], [1.958, 4.244, 20.827], [7.984, 5.611, 16.968], [7.972, 7.027, 18.872], [1.953, 8.462, 18.85], [1.958, 9.915, 16.93], [0.021, 5.639, 20.791], [0.003, 7.058, 22.752], [1.98, 8.496, 22.773], [1.961, 9.92, 20.83], [3.971, 11.288, 16.968], [4.014, 1.452, 18.87], [6.008, 2.786, 18.849], [6.032, 4.213, 16.949], [4.006, 0.019, 20.79], [3.992, 1.487, 22.754], [6.037, 2.815, 22.773], [6.03, 4.216, 20.808], [4.003, 5.583, 16.937], [4.016, 7.081, 18.87], [6.038, 8.437, 18.878], [6.032, 9.886, 16.949], [3.97, 5.615, 20.821], [3.99, 7.115, 22.754], [6.008, 8.464, 22.745], [6.034, 9.887, 20.809], [0.021, 0.015, 24.669], [7.972, 1.4, 26.601], [1.983, 2.811, 26.609], [1.96, 4.242, 24.661], [7.984, 0.042, 28.548], [0.002, 1.43, 30.481], [1.951, 2.846, 30.474], [1.958, 4.244, 28.557], [7.984, 5.611, 24.698], [7.972, 7.027, 26.602], [1.953, 8.462, 26.579], [1.958, 9.915, 24.66], [0.021, 5.639, 28.521], [0.003, 7.058, 30.482], [1.98, 8.496, 30.503], [1.961, 9.92, 28.56], [3.971, 11.288, 24.698], [4.014, 1.452, 26.6], [6.008, 2.786, 26.579], [6.032, 4.213, 24.679], [4.006, 0.019, 28.52], [3.992, 1.487, 30.483], [6.037, 2.815, 30.502], [6.03, 4.216, 28.538], [4.003, 5.583, 24.667], [4.016, 7.081, 26.6], [6.038, 8.437, 26.608], [6.032, 9.886, 24.679], [3.97, 5.615, 28.551], [3.99, 7.115, 30.484], [6.008, 8.464, 30.475], [6.034, 9.887, 28.539]]}, "superlattice_after_relaxing": {"cell_A": [[7.99, 0.0, 0.0], [0.0, 11.3, 0.0], [0.0, 0.0, 31.44]], "symbols": ["Ge", "Ge", "Ge", "Ge", "Ge", "Ge", "Ge", "Ge", "Ge", "Ge", "Ge", "Ge", "Ge", "Ge", "Ge", "Ge", "Ge", "Ge", "Ge", "Ge", "Ge", "Ge", "Ge", "Ge", "Ge", "Ge", "Ge", "Ge", "Ge", "Ge", "Ge", "Ge", "Ge", "Ge", "Ge", "Ge", "Ge", "Ge", "Ge", "Ge", "Ge", "Ge", "Ge", "Ge", "Ge", "Ge", "Ge", "Ge", "Ge", "Ge", "Ge", "Ge", "Ge", "Ge", "Ge", "Ge", "Ge", "Ge", "Ge", "Ge", "Ge", "Ge", "Ge", "Ge", "Si", "Si", "Ge", "Si", "Si", "Si", "Si", "Si", "Si", "Si", "Ge", "Si", "Si", "Ge", "Si", "Ge", "Ge", "Si", "Si", "Si", "Ge", "Ge", "Si", "Ge", "Ge", "Ge", "Si", "Ge", "Ge", "Ge", "Si", "Ge", "Si", "Si", "Ge", "Si", "Si", "Si", "Si", "Si", "Si", "Si", "Ge", "Si", "Si", "Ge", "Si", "Ge", "Ge", "Si", "Si", "Si", "Ge", "Ge", "Si", "Ge", "Ge", "Ge", "Si", "Ge", "Ge", "Ge", "Si", "Ge"], "positions_A": [[7.993, 0.026, 0.955], [7.99, 1.408, 2.981], [1.999, 2.823, 2.985], [1.991, 4.219, 0.969], [7.991, -0.002, 4.984], [7.991, 1.409, 6.988], [1.997, 2.825, 6.988], [1.998, 4.236, 4.986], [7.991, 0.001, 8.993], [7.991, 1.409, 10.998], [1.999, 2.822, 10.992], [1.997, 4.234, 8.992], [7.993, -0.001, 13.002], [7.994, 1.392, 15.02], [1.987, 2.843, 15.014], [1.996, 4.231, 12.993], [7.993, 5.653, 0.994], [7.99, 7.063, 2.994], [1.998, 8.478, 2.989], [1.991, 9.881, 0.977], [7.99, 5.65, 4.992], [7.991, 7.058, 6.995], [1.997, 8.474, 6.993], [1.999, 9.884, 4.992], [7.991, 5.65, 8.997], [7.99, 7.063, 10.996], [1.999, 8.475, 10.992], [1.998, 9.886, 8.992], [7.994, 5.651, 12.997], [7.992, 7.03, 15.023], [1.988, 8.488, 15.019], [1.997, 9.878, 12.998], [3.992, 0.005, 0.989], [3.996, 1.403, 2.998], [5.992, 2.825, 2.988], [6.0, 4.223, 0.973], [3.996, -0.001, 4.998], [3.995, 1.412, 6.994], [5.994, 2.824, 6.992], [5.993, 4.235, 4.99], [3.996, -0.001, 8.992], [3.996, 1.407, 10.992], [5.993, 2.824, 10.998], [5.994, 4.234, 8.995], [3.993, 0.004, 12.997], [3.993, 1.422, 14.994], [6.004, 2.833, 15.014], [5.995, 4.235, 13.001], [3.993, 5.645, 0.997], [3.996, 7.056, 2.996], [5.992, 8.482, 2.982], [5.999, 9.885, 0.968], [3.996, 5.651, 4.997], [3.996, 7.06, 6.994], [5.994, 8.474, 6.989], [5.993, 9.884, 4.989], [3.996, 5.647, 8.989], [3.996, 7.059, 10.984], [5.992, 8.477, 10.989], [5.994, 9.886, 8.988], [3.992, 5.653, 12.983], [3.992, 7.059, 14.984], [6.001, 8.464, 14.988], [5.994, 9.883, 12.993], [0.02, -0.008, 16.981], [7.972, 1.404, 18.883], [1.981, 2.814, 18.889], [1.965, 4.258, 16.959], [7.983, 0.046, 20.825], [0.002, 1.432, 22.754], [1.95, 2.847, 22.747], [1.956, 4.245, 20.834], [7.982, 5.607, 16.975], [7.972, 7.026, 18.874], [1.951, 8.459, 18.855], [1.963, 9.922, 16.952], [0.022, 5.639, 20.792], [0.003, 7.06, 22.749], [1.98, 8.498, 22.772], [1.958, 9.923, 20.831], [3.974, 11.283, 16.977], [4.014, 1.461, 18.867], [6.009, 2.786, 18.855], [6.027, 4.225, 16.973], [4.005, 0.021, 20.785], [3.991, 1.489, 22.75], [6.038, 2.816, 22.772], [6.032, 4.217, 20.811], [4.004, 5.585, 16.94], [4.016, 7.089, 18.868], [6.04, 8.431, 18.89], [6.028, 9.89, 16.979], [3.969, 5.613, 20.817], [3.99, 7.116, 22.752], [6.008, 8.466, 22.746], [6.035, 9.89, 20.813], [0.021, 0.016, 24.666], [7.971, 1.403, 26.591], [1.981, 2.814, 26.603], [1.959, 4.244, 24.658], [7.981, 0.045, 28.533], [-0.0, 1.449, 30.444], [1.958, 2.829, 30.444], [1.958, 4.248, 28.55], [7.983, 5.612, 24.691], [7.971, 7.025, 26.593], [1.949, 8.462, 26.575], [1.957, 9.916, 24.657], [0.018, 5.638, 28.51], [0.003, 7.089, 30.443], [1.988, 8.484, 30.47], [1.96, 9.928, 28.549], [3.97, 11.289, 24.695], [4.014, 1.457, 26.594], [6.009, 2.787, 26.568], [6.032, 4.215, 24.674], [4.007, 0.016, 28.508], [3.993, 1.482, 30.47], [6.029, 2.807, 30.472], [6.03, 4.216, 28.524], [4.002, 5.585, 24.668], [4.016, 7.084, 26.605], [6.041, 8.436, 26.608], [6.032, 9.887, 24.68], [3.972, 5.609, 28.554], [3.992, 7.119, 30.482], [6.002, 8.474, 30.47], [6.034, 9.892, 28.533]]}, "run_times": ["r²SCAN+rVV10 relaxation of a strained layer in VASP, 2 runs (4 to 32 atoms): 65 to 1,106 s each on 16 vCPUs (Intel Xeon).", "r²SCAN and HSE06 levels of a strained layer in VASP, 2 runs (4 to 32 atoms): 246 to 2,025 s each on 16 vCPUs (Intel Xeon).", "r²SCAN levels of a strained layer, without and with spin–orbit coupling, in VASP, 2 runs (4 to 32 atoms): 62 to 533 s each on 16 vCPUs (Intel Xeon).", "r²SCAN relaxation of the superlattice in VASP (128 atoms): 1,652 s on 60 vCPUs (AMD EPYC)."]}